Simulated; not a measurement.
{"formula": "K4CdAs2", "space_group": "R-3m", "property": "lattice thermal conductivity", "of": {"temperature_K": 300}, "method": {"name": "the phonons' Boltzmann equation with three-phonon, four-phonon and isotope scattering, and wave-like tunnelling between branches, on forces from r²SCAN+rVV10", "program": "The DFT code, phono3py 4.13 and FourPhonon 1.3, with our own scripts for the force constants", "known_error": "In our test of r²SCAN near 300 K on 44 crystals that are bonded in three dimensions, it lay typically 13% above single crystals' measured values and 50% above polycrystals', and one in ten was off by a factor of 2."}, "notes": ["The conductivity is a mean over directions, for the perfect lattice as it is at 0 K, whether or not that survives to this temperature.", "The force constants were fitted to the forces in 114 randomly displaced supercells, with Born charges found by perturbation theory with r²SCAN.", "The strongest bonds set the cubic forces' share, which says little of a loosely held atom.", "The carriers' medians are weighted by the heat that each mode carries, and that of the free path needn't be the product of the other two. These medians follow whichever modes still carry the heat, so more scattering can raise them.", "Branches are counted from the lowest at each wavevector.", "The phonons' mesh has 1,521 wavevectors, and a listed mode's share of the heat is that of all its equivalent wavevectors together. The modes nearest Γ also stand for the longer waves that the mesh misses, so their shares, and those of the lowest frequencies, depend on the mesh.", "Tunnelling between branches is in the conductivity, and is left out of the shares of the heat and of the medians.", "An element's sites are numbered in the order in which the structure lists them.", "Wavevectors q are in the reciprocal axes of the conventional cell."], "caution": "The crystal's structure or ground state is in some doubt; see the notes after the results.", "values": {"conductivity_W_per_m_K": 1.2, "conductivity_by_axis_W_per_m_K": {"a": 1.3, "b": 1.3, "c": 1.1}, "isotopically_pure_conductivity_W_per_m_K": 1.2, "conductivity_in_100_nm_grains_W_per_m_K": 0.95, "conductivity_by_axis_within_one_100_nm_grain_W_per_m_K": {"a": 1.0, "b": 1.0, "c": 0.83}, "frequency_below_which_heat_is_carried_in_100_nm_grains_cm-1": {"50%": 35, "90%": 88}, "percent_of_heat_by_the_lowest_three_branches_in_100_nm_grains": 67, "lattice_thermal_diffusivity_mm2_per_s": 1.2, "isochoric_heat_capacity_MJ_per_m3_K": 1.07, "heat_carriers": {"median_free_path_nm": 19, "median_speed_km_per_s": 1.8, "median_lifetime_ps": 10, "percent_of_heat_capacity_that_carries_half_the_heat": 1.3}, "frequency_below_which_heat_is_carried_cm-1": {"50%": 31, "90%": 77}, "percent_of_heat_by_frequency_cm-1": {"0 to 10": 3, "10 to 20": 29, "20 to 30": 17, "30 to 40": 20, "40 to 50": 11, "50 to 60": 4, "60 to 70": 3, "70 to 80": 3, "80 to 90": 2, "90 to 100": 2, "over 100": 5}, "percent_of_heat_by_branch": {"1": 27, "2": 25, "3": 23, "4": 5, "5": 4, "6": 4, "7 to 21": 12}, "modes_that_carry_the_most_heat": [{"branch": 3, "at": "q = (1/13, 0, 0)", "equivalent_wavevectors": 6, "frequency_cm-1": 17, "speed_km_per_s": 3.3, "lifetime_ps": 38, "percent_of_heat": 4.5}, {"branch": 2, "at": "q = (1/13, 0, 0)", "equivalent_wavevectors": 6, "frequency_cm-1": 10, "speed_km_per_s": 1.9, "lifetime_ps": 88, "percent_of_heat": 3.5}, {"branch": 3, "at": "q = (0, 1/13, 1/3)", "equivalent_wavevectors": 6, "frequency_cm-1": 21, "speed_km_per_s": 3.1, "lifetime_ps": 34, "percent_of_heat": 2.9}, {"branch": 3, "at": "q = (0, 0, 1/3)", "equivalent_wavevectors": 2, "frequency_cm-1": 16, "speed_km_per_s": 3.8, "lifetime_ps": 52, "percent_of_heat": 2.2}, {"branch": 3, "at": "q = (1/13, 0, 1/3)", "equivalent_wavevectors": 6, "frequency_cm-1": 20, "speed_km_per_s": 3.0, "lifetime_ps": 27, "percent_of_heat": 2.1}, {"branch": 1, "at": "q = (1/13, 0, 1/3)", "equivalent_wavevectors": 6, "frequency_cm-1": 12, "speed_km_per_s": 1.9, "lifetime_ps": 62, "percent_of_heat": 1.9}, {"branch": 1, "at": "q = (1/13, 0, 0)", "equivalent_wavevectors": 6, "frequency_cm-1": 7, "speed_km_per_s": 1.4, "lifetime_ps": 91, "percent_of_heat": 1.8}, {"branch": 2, "at": "q = (1/13, 0, 1/3)", "equivalent_wavevectors": 6, "frequency_cm-1": 14, "speed_km_per_s": 2.2, "lifetime_ps": 39, "percent_of_heat": 1.6}], "heat_capacity_weighted_anharmonic_linewidth_percent_of_frequency": 3.6, "cubic_forces_at_classical_thermal_displacements_percent_of_harmonic": 27, "four_phonon_percent_of_heat_carrying_phonons_scattering": 10, "tunnelling_percent_of_conductivity": 9}, "structure": {"cell": {"a": 5.74, "c": 27.667}, "sites": [["K", "6c", 0, 0, 0.208], ["K", "6c", 0, 0, 0.391], ["Cd", "3a", 0, 0, 0], ["As", "6c", 0, 0, 0.0895]], "relaxed_in": "r²SCAN+rVV10", "starting_structure": "a measured one from the Crystallography Open Database"}, "ground_state": {"method": "r²SCAN+rVV10", "program": "dft", "energy_above_hull_meV_per_atom": 0, "magnetic_order": "none"}, "notes_on_the_results": {"notes": ["The conductivity would be 11% higher without four-phonon scattering, and 1% lower in the relaxation-time approximation.", "Our own correction for the longest sound waves, which phono3py's mesh samples poorly, gives 10% of the conductivity.", "The grains' walls are taken to scatter every phonon. The conductivity in grains includes 0.11 W/(m K) of tunnelling, which was calculated again with the walls' scattering added to the modes' widths. The values by axis within one grain include tunnelling.", "Tunnelling isn't calculated again for the mean values without four-phonon scattering and with one isotope of each element, but is held at 0.11 W/(m K).", "By the fitted force constants, the lowest optical mode at Γ is 38 cm⁻¹, moving the atoms mostly perpendicular to c, with 65% of its kinetic energy on As and 35% on K (18% on K2 and 17% on K1); and the lowest mode of the waves that double the cell, at q = (0, 0, 3/2), is 22 cm⁻¹, moving the atoms mostly perpendicular to c, with 57% of its kinetic energy on As and 43% on K (27% on K1 and 16% on K2). Under 40 cm⁻¹ the fit can be off by tens of cm⁻¹, and can hide a weak instability. A mode can be low because its atoms are heavy, so these shares needn't show which atom is held most loosely.", "A separate calculation of its harmonic spectrum, by frozen waves, found no imaginary mode at its own wavevectors.", "The remaining notes are on the crystal's structure and ground state.", "At its size, the gap in r²SCAN+rVV10 is typically 20 to 40% too narrow, by our tests, and can be under half the real one."]}, "run_times": {"this_property": ["Drawing of randomly displaced supercells: 1 s on 4 vCPUs (AMD EPYC).", "r²SCAN+rVV10 single point, 84 runs: from 7 s (28 atoms, 2×2×2 k-mesh) to 27 s (21 atoms, 3×3×3 k-mesh) on 16 vCPUs, summing to 17 min.", "r²SCAN+rVV10 single point, 34 runs: from 17 s (21 atoms, 2×2×2 k-mesh) to 33 s (28 atoms, 6 k-points) on 4 vCPUs (AMD EPYC), summing to 14 min.", "r²SCAN DFPT permittivity and Born charges with their ground state (7 atoms, 108 k-points, further k-points of its own for the field's response): 26 s on 16 vCPUs (AMD EPYC).", "phono3py and FourPhonon, phonon Boltzmann transport with three-phonon scattering and randomly sampled four-phonon processes, after a fit of force constants to given forces (7 atoms, 1,521 three-phonon q-points): 4.1 min on 16 vCPUs (Intel Xeon).", "Together these used 6.6 vCPU-hours."]}}